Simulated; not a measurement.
{"film": "amorphous In–Ga–Zn oxide (In:Ga:Zn = 1:3:2)", "defect": "one H in an oxygen vacancy", "method": "Plane-wave PAW DFT in VASP 6.6.1, with the potentials In_d, Ga_d_GW, Zn, O and H, at 450 eV, in a periodic amorphous cell of about 72 metal atoms, made self-consistent at the one k-point (¼, ¼, ¼). Each run begins with a rough one in PBEsol, which in a charged cell gives a BRMIX warning, as it starts from neutral atoms. Every run is a single point at a structure that r²SCAN relaxed in our DFT code, in a cell that a learned potential had quenched. A defect's structure is a minimum from a search about one site. It needn't be the lowest there, nor its charge the stable one. The cell has one defect for about 100 O, and a uniform background cancels any charge. Its O are matched to the perfect film's by the least movement, which also names any vacant site, and a distance from the defect is from the nearest of that site and its H. r²SCAN and LAK are meta-GGAs, and HSE06 is a screened hybrid. A quadrupole coupling, as NMR sees it, is C_Q = eQV_zz/h, where V_zz is the largest principal value in size of the electric field gradient at the nucleus, with the atoms at rest and no spin. η is that tensor's asymmetry, from 0 to 1, and near 1 the sign of C_Q means little. Q is 2.85783 for ²H, −25.58 for ¹⁷O, 772 for ¹¹⁵In, 107 for ⁷¹Ga and 122 for ⁶⁷Zn, in mb (Pyykkö, Mol. Phys. 116, 1328, 2018), the last good to 8%. The cores are frozen, so their polarisation is left out. The atoms described are any H, any hydroxyl's O, the nearest metal to any H on metal and, where electrons are trapped, the nearby metal or pair of metals whose spheres gain most s electrons in r²SCAN. Beside an H, those must also match the metals that hold the electrons in our DFT code. If that leaves no O or no metal, the most changed one is added, which is that within 4 Å whose 1s level the defect moves most, up or down. In, Ga and Zn count as bonded to O within 2.65, 2.35 and 2.5 Å, and to H within 2.45, 2.2 and 2.25, and H to O within 1.3.", "film's_making": "The film is modelled by 8 cubic, periodic and stoichiometric cells of 168 atoms, with no surface and no hydrogen of their own. A learned potential cooled each from a melt, at 10 K/ps from 1,900 to 700 K, at no pressure. r²SCAN relaxed the cells to zero pressure, though a cube keeps a shear stress of about 1 GPa, and aged them: it put a vacancy (neutral, and +2) or a proton at each O, or a hydride beside each metal atom, relaxed, undid that and relaxed again, and kept any form that was over 0.04 eV lower with no O–O or metal–metal bond. A wider search can still find lower ones. A sputtered or ALD film isn't made so, and its structure may differ.", "known_errors": "Against PySCF's r²SCAN with all electrons in 11 small molecules, the gradients at In, Ga and Zn were on average 10 to 12% too small with the usual potentials, and 2 to 4% with semicore ones, which free the next s and p shells. With either they were about 4% too small at O, and 3% too large at H. In four cells of amorphous InGaZnO₄, semicore potentials raised In's by 10%, Ga's by 9% and Zn's by 4%. No value here is corrected for that. In five defects' cells with the usual potentials, a cutoff of 600 eV or four k-points moved an element's in r²SCAN by under 1% on average. No larger cell was tried, and no second code has repeated a film.", "lab_check": "Against seven measured couplings of Zn, Ga and O in crystalline oxides and hydroxides, r²SCAN's median miss was 20%, which misses our bar of 15%, LAK's 20% and HSE06's 18%. r²SCAN's were 20 to 26% too small at three Ga, 43% at the one Zn, and up to 17% too large at three O. With semicore potentials, which we tried afterwards, its median miss was 18%. We found none at In or H, or in a film.", "series": "Quadrupole couplings: single H atoms in oxygen vacancies in amorphous In–Ga–Zn oxide (In:Ga:Zn = 1:3:2)", "cell": {"name": "cell 4, site 157", "atoms_with_no_defect": "In12 Ga36 Zn24 O96", "side_Å": 12.92, "film's_density_g/cm³": 5.48}, "charge": "+1", "hydrogen_is": "H on metal", "metals_about_the_vacant_site_in_the_perfect_film": "Ga3", "atoms_within_4_Å_of_the_defect_or_described_below,_by_their_numbers_in_this_cell,_xyz_in_Å": "the vacant site: -0.16 0.26 0.54; H 167: 0.00 0.00 0.00; Ga 13: -0.49 -1.60 0.21; Ga 34: -0.95 1.43 -0.42; O 99: -1.01 1.84 1.36; Ga 45: 0.48 1.01 2.28; O 157: 2.00 0.01 1.79; O 153: -0.81 -1.86 -1.57; O 164: -2.19 0.55 -1.49; O 94: 0.99 -2.56 0.75; O 119: -1.83 -2.07 1.34; O 111: 0.01 2.68 -1.36; O 115: -0.49 0.20 3.61; Ga 31: -1.11 -0.59 -2.84; Zn 49: 2.72 -1.65 1.03; O 155: 1.58 2.52 2.38; Zn 57: -1.54 -1.52 3.26; O 88: 0.00 0.72 -3.47; O 124: 2.51 0.65 -2.75; Zn 66: 1.26 2.30 -2.94; O 142: 3.47 1.91 -0.22; O 107: 3.82 -1.00 -0.54; Zn 63: -2.26 3.05 2.48", "nuclei": [{"nucleus": "²H of atom 167", "is": "an H on metal", "neighbours_(and_how_many_O_each_metal_has)": "Ga at 1.69 Å (3 O), Ga at 1.77 Å (3 O); nearest O at 2.50 and 2.57 Å", "C_Q_MHz": {"r²SCAN": 0.069, "LAK": 0.072, "HSE06": 0.072}, "η": {"r²SCAN": 0.2, "LAK": 0.2, "HSE06": 0.2}}, {"nucleus": "¹⁷O of atom 99", "is": "the most changed O within 4 Å", "neighbours_(and_how_many_O_each_metal_has)": "Ga at 1.83 Å (3 O), Ga at 1.94 Å (4 O), Zn at 2.07 Å (4 O)", "from_the_defect_Å": 1.97, "in_the_perfect_film": "Ga at 1.80 Å (4 O), Zn at 1.96 Å (4 O), Zn at 2.00 Å (4 O)", "moved_from_there_Å": 1.54, "in_the_perfect_film_in_r²SCAN": {"C_Q_MHz": 5.22, "η": 0.79}, "C_Q_MHz": {"r²SCAN": 6.43, "LAK": 6.04, "HSE06": 6.61}, "η": {"r²SCAN": 0.29, "LAK": 0.3, "HSE06": 0.3}}, {"nucleus": "⁷¹Ga of atom 13", "is": "the nearest metal to an H on metal", "neighbours": "O at 1.81, 1.82 and 1.84 Å; H at 1.69 Å; nearest metal Ga at 2.99 Å", "from_the_defect_Å": 1.69, "in_the_perfect_film": "O at 1.83, 1.83, 1.87 and 1.87 Å; nearest metal Ga at 3.00 Å", "moved_from_there_Å": 0.1, "in_the_perfect_film_in_r²SCAN": {"C_Q_MHz": -12.6, "η": 0.34}, "C_Q_MHz": {"r²SCAN": 22.7, "LAK": 22.6, "HSE06": 23.5}, "η": {"r²SCAN": 0.64, "LAK": 0.64, "HSE06": 0.64}}], "other_atoms_within_4_Å": {"columns": "the atom (and its neighbours), its distance from the defect in Å, C_Q in MHz in the perfect film in r²SCAN, the same here in r²SCAN, LAK and HSE06, and η here in r²SCAN", "rows": ["Ga 34 (3 O and 1 H, was 4 O) 1.71 -11.9 33.7 33.7 35.2 0.22", "Ga 45 (4 O) 1.99 -17.1 28.2 28.3 28.9 0.54", "O 157 (InGaZn) 2.51 5.00 5.68 5.17 5.90 0.68", "O 153 (Ga2Zn) 2.57 5.20 4.91 4.40 5.18 0.52", "O 164 (Ga3) 2.71 5.67 6.23 5.86 6.42 0.57", "O 94 (Ga2Zn) 2.84 5.26 5.28 4.84 5.52 0.51", "O 119 (InGaZn) 2.98 4.52 4.88 4.53 5.05 0.29", "O 111 (Ga2Zn) 3.00 5.35 5.64 5.27 5.87 0.64", "O 115 (Ga2Zn) 3.09 6.44 6.54 6.12 6.71 0.10", "Ga 31 (5 O) 3.11 22.4 31.4 31.8 32.4 0.25", "Zn 49 (4 O) 3.35 -14.1 18.4 18.7 18.7 0.71", "O 155 (InGa2) 3.39 -4.74 3.67 3.47 3.82 0.98", "Zn 57 (4 O) 3.52 7.4 -6.5 -6.6 -6.7 0.96", "O 88 (Ga2Zn2) 3.54 -2.87 -3.27 -3.11 -3.41 0.93", "O 124 (Ga2Zn) 3.78 5.57 5.58 5.07 5.80 0.78", "Zn 66 (5 O) 3.94 -15.3 -11.6 -12.1 -11.8 0.38", "O 142 (InGa2) 3.96 5.54 5.51 5.05 5.77 0.18", "O 107 (Ga2Zn) 3.99 5.56 5.48 4.97 5.72 0.11", "Zn 63 (4 O) 3.99 18.0 -13.9 -14.1 -14.7 0.42"]}, "run_times": ["r²SCAN ground state, with core levels and field gradients, in VASP, 2 runs (168 atoms): 673 to 820 s each on 16 vCPUs (Intel Xeon).", "LAK ground state, with core levels and field gradients, in VASP (168 atoms): 653 s on 16 vCPUs (AMD EPYC).", "HSE06 ground state, with core levels and field gradients, in VASP (168 atoms): 3,167 s on 16 vCPUs (AMD EPYC)."]}